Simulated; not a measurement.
{"formula": "ZnSb", "space_group": "Pbca", "property": "relaxed structure and ground state", "method": {"name": "PBE", "program": "VASP 6.6.1", "in_general": "The crystal is relaxed with density functional theory in VASP, a plane-wave PAW code, using PBE, a GGA functional, with spin. DFT starts from a learned potential's guess (PET-MAD or PET-OMat) where that lies near the starting structure, and from the starting structure too where the guess goes far. A few collinear magnetic orders are tried wherever a moment survives, and the relaxation keeps the starting symmetry unless such an order lowers it. All this is at 0 K, for perfectly ordered crystals, without zero-point energy, spin–orbit coupling, a Hubbard U or long-range dispersion forces. VASP gives the energies, forces and stresses, and our own optimiser moves the atoms and the cell, with the stress corrected for the finite cutoff."}, "values": {"volume_Å3_per_atom": 25.24, "density_g_per_cm3": 6.16, "formation_energy_eV_per_atom": -0.024, "band_gap_eV": 0.0, "magnetic_order": "none"}, "structure": {"cell": {"a": 6.279, "b": 7.822, "c": 8.222}, "sites": [["Zn", "8c", 0.0403, 0.1064, 0.1272], ["Sb", "8c", 0.1413, 0.5829, 0.8905]], "relaxed_in": "PBE", "starting_structure": "a measured one from the Crystallography Open Database", "before_relaxation": {"space_group": "Pbca", "cell": {"a": 6.218, "b": 7.741, "c": 8.115}, "sites": [["Zn", "8c", 0.0461, 0.1115, 0.1327], ["Sb", "8c", 0.142, 0.5841, 0.8917]]}}, "measured": ["Measured at an unlisted temperature: a = 6.218 Å, b = 7.741 Å and c = 8.115 Å (Wyckoff, Crystal Structures, volume 1, 1963; COD 9008882). The relaxed volume is 3.4% larger. In the measured cell, the relaxed fractional coordinates put every atom within 0.07 Å of its measured place."], "notes_on_the_results": {"notes": ["Relaxed ZnSb: space group Pbca, 16 atoms in the primitive cell, 25.24 Å³ per atom, 6.16 g/cm³", "Neighbours: Zn has 4 Sb at 2.69 to 2.91 Å and 1 Zn at 2.72 Å. Sb has 4 Zn at 2.69 to 2.91 Å and 1 Sb at 2.84 Å.", "Formation energy: −0.024 eV per atom, from hcp Zn (space group P6_3/mmc) and rhombohedral Sb (space group R-3m).", "Magnetism: no moments survive from a start with parallel spins.", "Band gap (PBE): none, or under 0.05 eV, as the valence and conduction bands touch or nearly do. They are at most 0.01 eV apart, and the search goes no further. The density of states at the Fermi level, averaged over about 0.1 eV, is under 0.02 per eV per atom."]}, "run_times": {"this_calculation": ["VASP, PBE single point, 3 runs (16 atoms): from 68 s (3×3×3 k-mesh, spin-polarised, light settings) to 3.2 min (64 k-points) on 32 vCPUs (AMD EPYC), summing to 6.8 min.", "The learned potential PET-OMat, finite-difference Hessian to precondition DFT's relaxation, 2 runs (16 atoms): 9 to 10 s each on 4 vCPUs.", "VASP, PBE relaxation, 2 runs (16 atoms): 4.4 min (24 k-points, 5 steps) and 5.0 min (48 k-points, 2 steps) on 32 vCPUs (AMD EPYC).", "VASP, PBE single point with band energies (16 atoms, 48 k-points, bands at 391 k-points): 20 min on 32 vCPUs (AMD EPYC).", "Together these used 20 vCPU-hours."]}}